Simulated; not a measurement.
{"material": "Li on BP(110)", "family": "semiconductors under one contact", "design": {"semiconductor": "BP", "face": "(110)", "contact": "Li"}, "name": "Li on BP(110)", "semiconductor": "BP", "semiconductor_face": "(110)", "contact": "Li", "contact_structure": "bcc", "contact_space_group": "Im-3m", "spin": "none, so any magnetic order is left out", "terminating_element": null, "segregated_element": null, "method": "Periodic cells of alternating semiconductor and contact, each with two interfaces and its own orientation of the contact, which takes the strain. The learned potential PET-MAD chose each cell's endings and arrangement. Our DFT code then relaxed all but the semiconductor's middle in r²SCAN (PAW, 480 eV). A barrier joins r²SCAN's Fermi level to the bulk's HSE06 band edges through the electrostatic potential in that middle, with spin–orbit coupling in the valence edge. It and the interface energy are means of the cell's two interfaces. The interface energy is against the bulk semiconductor and the strained contact, whose strain energy is the learned potential's, at the chemical potentials given, which are in the middle of any range that is left free, and against the pure element for any added atoms. That with no reservoir has each cell at the potentials that favour it least, of those that the two crystals allow. A relaxation has settled once its forces are under 0.12 eV/Å and the next step promises under 0.03 eV, or once they are under 0.35 eV/Å and two steps have gained under 0.03 eV.", "check_against_measurements": {"summary": "The calculated electron barriers were compared with 84 published values, for cleanly laid metals and a few silicides on 16 semiconductors, and their difference between two semiconductors under one contact was 0.42 eV off (root mean square), or 0.38 eV without two partly finished cases. Diamond, SiC, GaN and ZnO were then set aside, as their barriers had been 0.6 to 1.2 eV off in separate checks of changing the contact, and on the other eleven it was 0.30 eV off, against 0.58 eV for predicting none, with barriers that were 0.16 eV too low on average, and nearly 0.4 eV on ZnS, ZnTe and CdTe. The difference between two contacts on one III–V crystal was worse than predicting none, and so was that between two nitrides or other such compounds on Si or Ge. On Ge, counting a later comparison, six of the seven contacts that were calculated under 0.35 eV measure 0.49 to 0.60. The ordered alloys, InAs, GaSb, AlSb, AlP, BP, BAs, BeTe, CdSe, the polar faces of CdS, compound contacts on any of these but Si and Ge, hole barriers, interface energies and the effect of changing the face are unchecked.", "properties": {"electron barrier": {"bar": "missed, with an error in a change of 0.42 eV, against a bar of 0.40 and 1.50 for predicting no change, once two partly finished cases are counted", "least_change_taken_as_resolved": "0.45 eV"}}, "failed": {"a barrier's change between two contacts on one III–V crystal": "an error in a change of 0.22 eV, against a bar of 0.40 and 0.17 for predicting no change", "a barrier's change between two nitrides or other such compounds on Si or Ge": "an error in a change of 0.36 eV, against a bar of 0.40 and 0.26 for predicting no change"}}, "notes": ["every interface is clean and at 0 K; the search lets the outer 3 to 4 Å of each crystal mix, which for a reactive metal can take up most or all of the contact, as that may be only 11 Å thick", "the search is short and can miss the lowest arrangement, and the barriers have no image lowering or band bending", "the k-mesh is shifted to leave out the zone's centre, so states at a band's very edge aren't sampled; a negative barrier means that the Fermi level lies in the band, and its size is rough", "VASP supplied the band edges' small steps from the k-mesh to the true extrema, and the spin–orbit shift"], "caution": "Some of these results are doubtful; see the notes after them.", "electron_barrier_eV": 1.15, "hole_barrier_eV": 0.79, "hse06_band_gap_eV": 1.95, "interface_energy_J_per_m2": -0.64, "interface_energy_with_no_reservoir_J_per_m2": -0.4, "values_are": "means over the cells", "cells_without_a_result": 0, "barrier_standard_error_eV": 0.1, "barrier_standard_error_is": "from the 0.14 eV by which such a contact's cells usually scatter", "chemical_potentials_against_the_elements_eV": {"B": -0.48, "P": -0.48, "Li": 0.0}, "cells": [{"contact_face": "(110)", "contact_strains_percent": [3.3, -6.0], "area_angstrom2": 58.1, "formula": "B48Li42P52", "electron_barrier_eV": 1.17, "hole_barrier_eV": 0.77, "interface_energy_J_per_m2": -0.8, "k_mesh": [6, 4, 1], "largest_force_eV_per_angstrom": 0.05, "relaxation_settled": true, "thickest_mixed_layer_angstrom": 3.9, "contact_atoms": 42, "contact_atoms_over_3.6_angstrom_from_the_semiconductors": 3, "structure_from_the_learned_potential": {"lattice_angstrom": [[3.205, 4.532, 0.0], [-9.614, 4.532, 0.0], [5.93, -0.374, 32.92]], "species": ["P", "Li", "Li", "Li", "P", "Li", "Li", "Li", "Li", "Li", "Li", "Li", "Li", "Li", "Li", "Li", "P", "P", "P", "B", "B", "P", "B", "B", "P", "P", "P", "P", "B", "B", "B", "B", "B", "P", "B", "P", "B", "P", "B", "P", "B", "P", "B", "P", "B", "P", "B", "P", "B", "P", "B", "P", "B", "P", "B", "P", "B", "P", "B", "P", "B", "P", "B", "P", "B", "P", "B", "P", "B", "P", "B", "P", "B", "P", "B", "P", "B", "P", "B", "P", "B", "P", "B", "P", "B", "P", "B", "P", "B", "P", "B", "P", "B", "P", "B", "P", "B", "B", "B", "B", "P", "P", "P", "P", "B", "B", "B", "B", "P", "P", "P", "P", "Li", "Li", "Li", "Li", "Li", "Li", "Li", "Li", "Li", "Li", "Li", "Li", "Li", "Li", "P", "P", "Li", "Li", "Li", "Li", "Li", "Li", "Li", "Li", "Li", "Li", "Li", "Li", "Li", "Li"], "cartesian_positions_angstrom": [[1.418, 3.579, -13.487], [-0.969, 3.558, -13.382], [-5.892, 7.263, -13.26], [-5.89, 4.134, -13.031], [-3.383, 3.324, -13.105], [-8.413, 5.744, -12.703], [-2.358, 1.184, -12.618], [-3.48, 5.68, -12.412], [1.608, 3.39, -10.859], [-4.656, 3.206, -10.788], [-1.776, 3.409, -10.744], [-4.726, 7.906, -10.707], [-6.355, 5.614, -9.996], [-0.019, 1.059, -9.819], [-0.034, 5.577, -9.662], [-3.223, 5.593, -9.55], [-0.005, 3.369, -8.875], [-6.415, 7.916, -8.874], [-6.388, 3.428, -8.845], [1.607, 2.282, -8.813], [-1.607, 2.28, -8.796], [-3.21, 3.372, -8.799], [-4.814, 2.302, -8.754], [-4.8, 6.867, -8.749], [-8.009, 5.67, -7.255], [-1.598, 1.128, -7.246], [-4.801, 5.684, -7.23], [-1.6, 5.665, -7.226], [0.003, 4.533, -7.223], [0.003, 0.009, -7.221], [-6.401, 4.558, -7.208], [-3.203, 4.547, -7.189], [-4.801, 6.808, -5.603], [-6.404, 3.408, -5.615], [-4.804, 2.27, -5.603], [-3.202, 3.4, -5.607], [-8.012, 6.798, -5.616], [-6.408, 7.934, -5.622], [-1.601, 2.264, -5.614], [0.001, 3.4, -5.622], [-6.409, 4.532, -4.006], [-4.807, 5.665, -4.006], [-3.205, 4.532, -4.006], [-1.602, 5.665, -4.006], [-9.614, 4.532, -4.006], [-8.012, 5.665, -4.006], [0.0, 4.532, -4.006], [-1.602, 1.133, -4.006], [-4.807, 6.798, -2.403], [-6.409, 3.399, -2.403], [-4.807, 2.266, -2.403], [-3.205, 3.399, -2.403], [-8.012, 6.798, -2.403], [-6.409, 7.931, -2.403], [-1.602, 2.266, -2.403], [0.0, 3.399, -2.403], [-6.409, 4.532, -0.801], [-4.807, 5.665, -0.801], [-3.205, 4.532, -0.801], [-1.602, 5.665, -0.801], [-6.409, 9.064, -0.801], [-8.012, 5.665, -0.801], [0.0, 4.532, -0.801], [-1.602, 1.133, -0.801], [-4.807, 6.798, 0.801], [-6.409, 3.399, 0.801], [-4.807, 2.266, 0.801], [-3.205, 3.399, 0.801], [-8.012, 6.798, 0.801], [-6.409, 7.931, 0.801], [-1.602, 2.266, 0.801], [0.0, 3.399, 0.801], [-6.409, 4.532, 2.403], [-4.807, 5.665, 2.403], [-3.205, 4.532, 2.403], [-1.602, 5.665, 2.403], [-9.614, 4.532, 2.403], [-8.012, 5.665, 2.403], [0.0, 4.532, 2.403], [-1.602, 1.133, 2.403], [-4.807, 6.798, 4.006], [-6.409, 3.399, 4.006], [-4.807, 2.266, 4.006], [-3.205, 3.399, 4.006], [-8.012, 6.798, 4.006], [-6.409, 7.931, 4.006], [-1.602, 2.266, 4.006], [0.0, 3.399, 4.006], [-6.412, 4.53, 5.614], [-4.811, 5.664, 5.611], [-3.208, 4.53, 5.612], [-1.605, 5.664, 5.616], [-9.617, 4.533, 5.609], [-8.014, 5.665, 5.613], [0.0, 4.533, 5.61], [-1.604, 1.137, 5.617], [1.598, 2.274, 7.207], [-4.817, 6.802, 7.2], [-1.606, 2.278, 7.213], [-4.815, 2.272, 7.212], [-6.416, 7.934, 7.237], [-0.003, 3.401, 7.24], [-6.418, 3.394, 7.244], [-3.211, 3.396, 7.244], [-0.005, 4.562, 8.778], [-0.006, 0.025, 8.784], [-3.217, 4.555, 8.786], [-6.424, 4.545, 8.8], [-8.015, 5.652, 8.84], [-4.83, 5.64, 8.822], [-1.602, 1.123, 8.849], [-1.616, 5.645, 8.848], [-4.835, 7.851, 9.734], [1.593, 3.325, 9.797], [-4.822, 3.33, 9.809], [-1.608, 3.336, 9.88], [0.001, 5.622, 10.721], [0.089, 1.028, 10.776], [-6.376, 5.594, 10.866], [-3.322, 5.709, 10.706], [0.075, 3.347, 12.595], [-3.282, 3.539, 12.421], [-6.321, 7.623, 12.799], [-6.83, 3.676, 12.736], [-1.865, 5.838, 13.165], [-1.404, 1.242, 13.372], [-8.502, 5.625, 13.082], [-4.463, 5.675, 12.972], [-1.79, 4.118, 15.179], [-3.876, 6.522, 15.246], [-9.061, 4.582, 15.366], [-2.878, 1.357, 15.648], [-4.505, 3.804, 14.9], [-6.487, 5.646, 14.586], [0.883, 2.741, 15.199], [-4.88, 1.669, 17.521], [-6.563, 3.93, 17.244], [1.115, 1.484, 18.291], [-1.302, 3.016, 17.541], [-4.016, 4.491, 17.786], [-6.133, 6.938, 17.387], [1.744, 4.491, 17.796]]}, "structure_relaxed_in_r2scan": {"lattice_angstrom": [[3.205, 4.532, 0.0], [-9.614, 4.532, 0.0], [5.93, -0.384, 32.855]], "species": ["P", "Li", "Li", "Li", "P", "Li", "Li", "Li", "Li", "Li", "Li", "Li", "Li", "Li", "Li", "Li", "P", "P", "P", "B", "B", "P", "B", "B", "P", "P", "P", "P", "B", "B", "B", "B", "B", "P", "B", "P", "B", "P", "B", "P", "B", "P", "B", "P", "B", "P", "B", "P", "B", "P", "B", "P", "B", "P", "B", "P", "B", "P", "B", "P", "B", "P", "B", "P", "B", "P", "B", "P", "B", "P", "B", "P", "B", "P", "B", "P", "B", "P", "B", "P", "B", "P", "B", "P", "B", "P", "B", "P", "B", "P", "B", "P", "B", "P", "B", "P", "B", "B", "B", "B", "P", "P", "P", "P", "B", "B", "B", "B", "P", "P", "P", "P", "Li", "Li", "Li", "Li", "Li", "Li", "Li", "Li", "Li", "Li", "Li", "Li", "Li", "Li", "P", "P", "Li", "Li", "Li", "Li", "Li", "Li", "Li", "Li", "Li", "Li", "Li", "Li", "Li", "Li"], "cartesian_positions_angstrom": [[1.41, 3.618, -13.429], [-0.979, 3.554, -13.416], [-5.872, 7.261, -13.271], [-5.871, 4.168, -13.059], [-3.379, 3.384, -13.098], [-8.347, 5.788, -12.677], [-2.434, 1.22, -12.574], [-3.503, 5.703, -12.374], [1.596, 3.412, -10.845], [-4.663, 3.225, -10.792], [-1.78, 3.428, -10.736], [-4.725, 7.953, -10.702], [-6.357, 5.619, -9.99], [-0.019, 1.06, -9.82], [-0.033, 5.576, -9.658], [-3.218, 5.596, -9.574], [-0.014, 3.367, -8.86], [-6.426, 7.914, -8.862], [-6.395, 3.423, -8.831], [1.597, 2.284, -8.798], [-1.615, 2.285, -8.782], [-3.215, 3.371, -8.795], [-4.818, 2.306, -8.744], [-4.81, 6.876, -8.729], [-8.017, 5.662, -7.236], [-1.607, 1.123, -7.229], [-4.812, 5.671, -7.215], [-1.606, 5.663, -7.211], [-0.0, 4.53, -7.213], [-0.002, 0.005, -7.208], [-6.412, 4.55, -7.192], [-3.206, 4.546, -7.185], [-4.806, 6.805, -5.601], [-6.408, 3.403, -5.612], [-4.806, 2.268, -5.602], [-3.204, 3.399, -5.609], [-8.014, 6.797, -5.614], [-6.411, 7.931, -5.62], [-1.604, 2.263, -5.612], [-0.001, 3.397, -5.62], [-6.409, 4.532, -4.006], [-4.807, 5.665, -4.006], [-3.205, 4.532, -4.006], [-1.602, 5.665, -4.006], [-9.614, 4.532, -4.006], [-8.012, 5.665, -4.006], [0.0, 4.532, -4.006], [-1.602, 1.133, -4.006], [-4.807, 6.798, -2.403], [-6.409, 3.399, -2.403], [-4.807, 2.266, -2.403], [-3.205, 3.399, -2.403], [-8.012, 6.798, -2.403], [-6.409, 7.931, -2.403], [-1.602, 2.266, -2.403], [0.0, 3.399, -2.403], [-6.409, 4.532, -0.801], [-4.807, 5.665, -0.801], [-3.205, 4.532, -0.801], [-1.602, 5.665, -0.801], [-6.409, 9.064, -0.801], [-8.012, 5.665, -0.801], [0.0, 4.532, -0.801], [-1.602, 1.133, -0.801], [-4.807, 6.798, 0.801], [-6.409, 3.399, 0.801], [-4.807, 2.266, 0.801], [-3.205, 3.399, 0.801], [-8.012, 6.798, 0.801], [-6.409, 7.931, 0.801], [-1.602, 2.266, 0.801], [0.0, 3.399, 0.801], [-6.409, 4.532, 2.403], [-4.807, 5.665, 2.403], [-3.205, 4.532, 2.403], [-1.602, 5.665, 2.403], [-9.614, 4.532, 2.403], [-8.012, 5.665, 2.403], [0.0, 4.532, 2.403], [-1.602, 1.133, 2.403], [-4.807, 6.798, 4.006], [-6.409, 3.399, 4.006], [-4.807, 2.266, 4.006], [-3.205, 3.399, 4.006], [-8.012, 6.798, 4.006], [-6.409, 7.931, 4.006], [-1.602, 2.266, 4.006], [0.0, 3.399, 4.006], [-6.412, 4.532, 5.608], [-4.811, 5.663, 5.611], [-3.208, 4.532, 5.607], [-1.605, 5.663, 5.615], [-9.616, 4.533, 5.605], [-8.014, 5.664, 5.614], [-0.002, 4.532, 5.606], [-1.605, 1.132, 5.616], [1.598, 2.275, 7.196], [-4.814, 6.807, 7.187], [-1.609, 2.276, 7.199], [-4.812, 2.276, 7.196], [-6.418, 7.928, 7.22], [-0.007, 3.392, 7.223], [-6.42, 3.392, 7.225], [-3.213, 3.393, 7.224], [-0.01, 4.581, 8.745], [-0.009, 0.033, 8.761], [-3.221, 4.569, 8.757], [-6.425, 4.559, 8.772], [-8.017, 5.653, 8.834], [-4.831, 5.649, 8.815], [-1.603, 1.126, 8.838], [-1.619, 5.651, 8.83], [-4.832, 7.859, 9.779], [1.595, 3.333, 9.8], [-4.812, 3.338, 9.805], [-1.6, 3.345, 9.868], [-0.009, 5.664, 10.702], [0.091, 1.04, 10.783], [-6.372, 5.608, 10.859], [-3.328, 5.744, 10.708], [0.098, 3.354, 12.61], [-3.298, 3.604, 12.442], [-6.299, 7.671, 12.788], [-6.832, 3.688, 12.77], [-1.876, 5.856, 13.224], [-1.408, 1.27, 13.424], [-8.517, 5.635, 13.077], [-4.476, 5.721, 12.964], [-1.783, 4.106, 15.227], [-3.879, 6.511, 15.237], [-9.022, 4.584, 15.345], [-2.884, 1.37, 15.676], [-4.494, 3.864, 14.901], [-6.49, 5.681, 14.553], [0.865, 2.696, 15.204], [-4.879, 1.675, 17.518], [-6.553, 3.912, 17.204], [1.103, 1.477, 18.294], [-1.258, 3.057, 17.526], [-4.007, 4.49, 17.788], [-6.185, 6.935, 17.34], [1.745, 4.537, 17.753]]}}, {"contact_face": "(100)", "contact_strains_percent": [3.1, -2.8], "area_angstrom2": 72.6, "formula": "B60Li45P64", "electron_barrier_eV": 1.13, "hole_barrier_eV": 0.81, "interface_energy_J_per_m2": -0.48, "k_mesh": [4, 4, 1], "largest_force_eV_per_angstrom": 0.061, "relaxation_settled": true, "thickest_mixed_layer_angstrom": 3.1, "contact_atoms": 45, "contact_atoms_over_3.6_angstrom_from_the_semiconductors": 4, "structure_from_the_learned_potential": {"lattice_angstrom": [[-6.409, 4.532, 0.0], [-3.205, -9.064, 0.0], [-5.671, -1.292, 31.278]], "species": ["P", "P", "Li", "Li", "Li", "Li", "Li", "Li", "Li", "Li", "Li", "Li", "Li", "P", "P", "P", "P", "P", "B", "B", "B", "B", "B", "P", "P", "P", "P", "P", "B", "B", "B", "B", "B", "B", "P", "B", "P", "B", "P", "B", "P", "B", "P", "B", "P", "B", "P", "B", "P", "B", "P", "B", "P", "B", "P", "B", "P", "B", "P", "B", "P", "B", "P", "B", "P", "B", "P", "B", "P", "B", "P", "B", "P", "B", "P", "B", "P", "B", "P", "B", "P", "B", "P", "B", "P", "B", "P", "B", "P", "B", "P", "B", "P", "B", "P", "B", "P", "B", "P", "B", "P", "B", "P", "B", "P", "B", "P", "B", "P", "B", "P", "B", "P", "B", "B", "B", "B", "B", "P", "P", "P", "P", "P", "B", "B", "B", "B", "B", "P", "P", "P", "P", "P", "Li", "Li", "Li", "Li", "Li", "Li", "Li", "Li", "Li", "Li", "P", "P", "Li", "Li", "Li", "Li", "Li", "Li", "Li", "Li", "Li", "Li", "Li", "Li", "Li", "Li", "Li", "Li", "Li", "Li", "Li", "Li", "Li", "Li", "Li", "Li"], "cartesian_positions_angstrom": [[-3.541, -5.514, -12.807], [-3.892, 1.214, -12.573], [-4.821, -3.378, -12.196], [-4.762, -5.804, -10.712], [-4.702, 3.154, -10.86], [-1.541, -1.232, -10.729], [-8.214, -1.176, -10.761], [-4.787, -0.796, -10.78], [-3.169, -8.015, -9.774], [-3.168, 1.092, -10.069], [-6.427, 1.104, -9.9], [-6.472, -3.461, -9.783], [-3.198, -3.453, -9.844], [-6.385, 3.361, -8.853], [-6.418, -1.104, -8.88], [-6.407, -5.713, -8.861], [-3.218, -5.665, -8.797], [-3.19, -1.103, -8.865], [-4.806, -2.197, -8.82], [-8.016, -2.205, -8.78], [-1.6, -2.233, -8.771], [-4.802, -6.792, -8.767], [-4.794, 2.267, -8.754], [-4.807, -3.379, -7.262], [-1.601, -3.389, -7.235], [-8.003, -3.385, -7.253], [-4.8, 1.13, -7.228], [-1.599, 1.129, -7.234], [-6.405, -4.516, -7.23], [-3.194, -9.05, -7.215], [-3.208, -4.506, -7.191], [-6.406, 0.015, -7.21], [-3.2, 0.007, -7.199], [-4.809, -2.262, -5.615], [-6.404, -5.658, -5.625], [-4.802, 2.266, -5.607], [-6.41, -1.128, -5.618], [-1.598, -2.262, -5.606], [-3.205, -5.658, -5.609], [-4.803, -6.798, -5.608], [-3.203, -1.133, -5.613], [-8.009, -2.263, -5.61], [-6.402, 3.402, -5.618], [-3.205, 0.0, -4.006], [-4.807, -3.399, -4.006], [-6.409, -4.532, -4.006], [-4.807, 1.133, -4.006], [0.0, 0.0, -4.006], [-1.602, -3.399, -4.006], [-3.205, -4.532, -4.006], [-1.602, 1.133, -4.006], [-6.409, 0.0, -4.006], [-8.012, -3.399, -4.006], [-4.807, -6.798, -2.403], [-3.205, -1.133, -2.403], [-4.807, -2.266, -2.403], [-6.409, -5.665, -2.403], [-8.012, -2.266, -2.403], [-6.409, 3.399, -2.403], [-1.602, -2.266, -2.403], [-3.205, -5.665, -2.403], [-4.807, 2.266, -2.403], [-6.409, -1.133, -2.403], [-3.205, -4.532, -0.801], [-1.602, 1.133, -0.801], [-3.205, 0.0, -0.801], [-4.807, -3.399, -0.801], [-6.409, 0.0, -0.801], [-8.012, -3.399, -0.801], [0.0, 0.0, -0.801], [-1.602, -3.399, -0.801], [-6.409, -4.532, -0.801], [-4.807, 1.133, -0.801], [-1.602, -2.266, 0.801], [-3.205, -5.665, 0.801], [-4.807, -6.798, 0.801], [-3.205, -1.133, 0.801], [-4.807, 2.266, 0.801], [-6.409, -1.133, 0.801], [-8.012, -2.266, 0.801], [-6.409, 3.399, 0.801], [-4.807, -2.266, 0.801], [-6.409, -5.665, 0.801], [0.0, 0.0, 2.403], [-1.602, -3.399, 2.403], [-3.205, -4.532, 2.403], [-1.602, 1.133, 2.403], [-6.409, -4.532, 2.403], [-4.807, 1.133, 2.403], [-6.409, 0.0, 2.403], [-8.012, -3.399, 2.403], [-3.205, 0.0, 2.403], [-4.807, -3.399, 2.403], [-8.012, -2.266, 4.006], [-6.409, 3.399, 4.006], [-1.602, -2.266, 4.006], [-3.205, -5.665, 4.006], [-4.807, -2.266, 4.006], [-6.409, -5.665, 4.006], [-4.807, 2.266, 4.006], [-6.409, -1.133, 4.006], [-4.807, -6.798, 4.006], [-3.205, -1.133, 4.006], [-6.413, 0.006, 5.601], [-8.011, -3.403, 5.619], [-0.002, -0.003, 5.618], [-1.607, -3.396, 5.618], [-3.207, 0.002, 5.603], [-4.811, -3.399, 5.608], [-6.409, -4.535, 5.611], [-4.807, 1.136, 5.618], [-3.209, -4.533, 5.608], [-1.604, 1.136, 5.618], [-4.805, -2.253, 7.192], [-8.024, -2.265, 7.218], [-4.81, -6.792, 7.219], [-1.609, -2.242, 7.209], [-4.812, 2.285, 7.212], [-3.214, -1.126, 7.226], [-6.418, -1.145, 7.23], [-3.204, -5.666, 7.238], [-6.412, 3.408, 7.262], [-6.412, -5.663, 7.247], [-3.218, -0.01, 8.772], [-6.422, 0.157, 8.617], [-6.418, -4.479, 8.766], [-3.195, -4.51, 8.77], [-3.218, -9.06, 8.824], [-4.805, -3.404, 8.821], [-1.618, 1.08, 8.842], [-8.033, -3.411, 8.883], [-4.796, 1.13, 8.86], [-1.628, -3.373, 8.877], [-4.808, -5.745, 9.722], [-7.913, -1.197, 9.951], [-4.771, 3.359, 9.975], [-4.888, -1.188, 9.881], [-1.653, -1.143, 10.168], [-6.336, -3.334, 10.748], [-3.172, 0.953, 10.732], [-3.404, -8.005, 10.882], [-3.305, -3.558, 10.736], [-6.432, 1.09, 10.784], [-6.234, -1.02, 12.024], [-1.995, 0.244, 12.84], [-4.631, 0.93, 13.171], [-3.927, -1.485, 12.656], [-8.646, -0.707, 12.694], [-6.902, -3.032, 13.3], [-5.588, -6.228, 12.657], [-5.977, 3.791, 13.093], [-8.145, 2.44, 14.092], [-6.696, -0.378, 14.352], [-4.434, -4.07, 14.292], [-10.008, -2.842, 14.381], [-6.963, -5.581, 15.219], [-2.719, 0.543, 15.261], [-4.562, -1.533, 15.909], [-8.979, -0.121, 16.217], [-7.347, -2.841, 16.04], [-4.729, -6.258, 17.342], [-6.541, 4.096, 16.591], [-5.772, 1.473, 16.182], [-6.946, -0.096, 18.456], [-5.175, -3.41, 17.952], [-8.694, -2.296, 18.24], [-7.572, -5.03, 18.396], [-3.966, 0.576, 18.151], [-8.525, 2.11, 17.84]]}, "structure_relaxed_in_r2scan": {"lattice_angstrom": [[-6.409, 4.532, 0.0], [-3.205, -9.064, 0.0], [-5.624, -1.341, 31.284]], "species": ["P", "P", "Li", "Li", "Li", "Li", "Li", "Li", "Li", "Li", "Li", "Li", "Li", "P", "P", "P", "P", "P", "B", "B", "B", "B", "B", "P", "P", "P", "P", "P", "B", "B", "B", "B", "B", "B", "P", "B", "P", "B", "P", "B", "P", "B", "P", "B", "P", "B", "P", "B", "P", "B", "P", "B", "P", "B", "P", "B", "P", "B", "P", "B", "P", "B", "P", "B", "P", "B", "P", "B", "P", "B", "P", "B", "P", "B", "P", "B", "P", "B", "P", "B", "P", "B", "P", "B", "P", "B", "P", "B", "P", "B", "P", "B", "P", "B", "P", "B", "P", "B", "P", "B", "P", "B", "P", "B", "P", "B", "P", "B", "P", "B", "P", "B", "P", "B", "B", "B", "B", "B", "P", "P", "P", "P", "P", "B", "B", "B", "B", "B", "P", "P", "P", "P", "P", "Li", "Li", "Li", "Li", "Li", "Li", "Li", "Li", "Li", "Li", "P", "P", "Li", "Li", "Li", "Li", "Li", "Li", "Li", "Li", "Li", "Li", "Li", "Li", "Li", "Li", "Li", "Li", "Li", "Li", "Li", "Li", "Li", "Li", "Li", "Li"], "cartesian_positions_angstrom": [[-3.623, -5.444, -12.8], [-3.982, 1.208, -12.521], [-4.846, -3.354, -12.198], [-4.762, -5.744, -10.699], [-4.702, 3.224, -10.871], [-1.549, -1.179, -10.736], [-8.22, -1.127, -10.768], [-4.781, -0.828, -10.768], [-3.156, -7.99, -9.825], [-3.149, 1.117, -10.086], [-6.413, 1.14, -9.944], [-6.469, -3.439, -9.796], [-3.184, -3.426, -9.885], [-6.381, 3.364, -8.845], [-6.414, -1.096, -8.867], [-6.402, -5.71, -8.841], [-3.219, -5.66, -8.794], [-3.187, -1.099, -8.852], [-4.803, -2.188, -8.811], [-8.015, -2.182, -8.751], [-1.598, -2.216, -8.752], [-4.8, -6.78, -8.744], [-4.791, 2.3, -8.703], [-4.806, -3.377, -7.254], [-1.6, -3.395, -7.229], [-8.006, -3.388, -7.241], [-4.797, 1.112, -7.213], [-1.601, 1.12, -7.226], [-6.406, -4.506, -7.217], [-3.198, -9.047, -7.204], [-3.21, -4.499, -7.185], [-6.408, 0.013, -7.2], [-3.199, 0.001, -7.186], [-4.811, -2.26, -5.611], [-6.404, -5.664, -5.625], [-4.803, 2.267, -5.603], [-6.411, -1.133, -5.617], [-1.6, -2.263, -5.604], [-3.206, -5.66, -5.612], [-4.804, -6.797, -5.607], [-3.202, -1.139, -5.61], [-8.014, -2.261, -5.606], [-6.403, 3.396, -5.619], [-3.205, 0.0, -4.006], [-4.807, -3.399, -4.006], [-6.409, -4.532, -4.006], [-4.807, 1.133, -4.006], [0.0, 0.0, -4.006], [-1.602, -3.399, -4.006], [-3.205, -4.532, -4.006], [-1.602, 1.133, -4.006], [-6.409, 0.0, -4.006], [-8.012, -3.399, -4.006], [-4.807, -6.798, -2.403], [-3.205, -1.133, -2.403], [-4.807, -2.266, -2.403], [-6.409, -5.665, -2.403], [-8.012, -2.266, -2.403], [-6.409, 3.399, -2.403], [-1.602, -2.266, -2.403], [-3.205, -5.665, -2.403], [-4.807, 2.266, -2.403], [-6.409, -1.133, -2.403], [-3.205, -4.532, -0.801], [-1.602, 1.133, -0.801], [-3.205, 0.0, -0.801], [-4.807, -3.399, -0.801], [-6.409, 0.0, -0.801], [-8.012, -3.399, -0.801], [0.0, 0.0, -0.801], [-1.602, -3.399, -0.801], [-6.409, -4.532, -0.801], [-4.807, 1.133, -0.801], [-1.602, -2.266, 0.801], [-3.205, -5.665, 0.801], [-4.807, -6.798, 0.801], [-3.205, -1.133, 0.801], [-4.807, 2.266, 0.801], [-6.409, -1.133, 0.801], [-8.012, -2.266, 0.801], [-6.409, 3.399, 0.801], [-4.807, -2.266, 0.801], [-6.409, -5.665, 0.801], [0.0, 0.0, 2.403], [-1.602, -3.399, 2.403], [-3.205, -4.532, 2.403], [-1.602, 1.133, 2.403], [-6.409, -4.532, 2.403], [-4.807, 1.133, 2.403], [-6.409, 0.0, 2.403], [-8.012, -3.399, 2.403], [-3.205, 0.0, 2.403], [-4.807, -3.399, 2.403], [-8.012, -2.266, 4.006], [-6.409, 3.399, 4.006], [-1.602, -2.266, 4.006], [-3.205, -5.665, 4.006], [-4.807, -2.266, 4.006], [-6.409, -5.665, 4.006], [-4.807, 2.266, 4.006], [-6.409, -1.133, 4.006], [-4.807, -6.798, 4.006], [-3.205, -1.133, 4.006], [-6.412, 0.007, 5.595], [-8.014, -3.402, 5.618], [-0.002, -0.001, 5.614], [-1.602, -3.399, 5.619], [-3.203, 0.0, 5.607], [-4.807, -3.404, 5.609], [-6.412, -4.531, 5.604], [-4.806, 1.131, 5.618], [-3.205, -4.533, 5.608], [-1.601, 1.134, 5.618], [-4.803, -2.255, 7.182], [-8.017, -2.262, 7.207], [-4.809, -6.786, 7.212], [-1.599, -2.241, 7.198], [-4.814, 2.288, 7.197], [-3.205, -1.135, 7.228], [-6.412, -1.148, 7.211], [-3.201, -5.665, 7.237], [-6.409, 3.406, 7.25], [-6.41, -5.662, 7.236], [-3.208, 0.004, 8.762], [-6.41, 0.136, 8.625], [-6.414, -4.461, 8.74], [-3.192, -4.488, 8.755], [-3.208, -9.04, 8.803], [-4.802, -3.388, 8.817], [-1.611, 1.095, 8.832], [-8.025, -3.396, 8.874], [-4.783, 1.126, 8.848], [-1.614, -3.375, 8.859], [-4.799, -5.716, 9.742], [-7.923, -1.163, 9.98], [-4.761, 3.382, 9.99], [-4.869, -1.147, 9.924], [-1.631, -1.13, 10.166], [-6.323, -3.296, 10.742], [-3.167, 0.984, 10.75], [-3.398, -7.962, 10.886], [-3.309, -3.51, 10.736], [-6.425, 1.113, 10.8], [-6.237, -0.982, 12.055], [-1.995, 0.347, 12.882], [-4.643, 0.972, 13.204], [-3.917, -1.426, 12.661], [-8.623, -0.688, 12.701], [-6.832, -2.988, 13.294], [-5.593, -6.198, 12.643], [-6.019, 3.839, 13.089], [-8.159, 2.517, 14.177], [-6.694, -0.339, 14.366], [-4.393, -4.042, 14.32], [-9.98, -2.83, 14.399], [-6.995, -5.588, 15.182], [-2.716, 0.582, 15.276], [-4.55, -1.49, 15.928], [-8.991, -0.146, 16.281], [-7.326, -2.837, 16.025], [-4.74, -6.244, 17.356], [-6.563, 4.037, 16.56], [-5.797, 1.47, 16.205], [-6.967, -0.079, 18.494], [-5.164, -3.4, 17.938], [-8.672, -2.296, 18.215], [-7.571, -5.08, 18.309], [-4.037, 0.602, 18.15], [-8.547, 2.088, 17.858]]}}], "notes_on_the_results": {"notes": ["in cells 1 and 2 the two interfaces together are rich in the semiconductor's anions, as the search could choose among a face's endings and add atoms; a real contact with fewer to draw on could have another barrier", "in all of its cells the two crystals have mixed, so the interface isn't abrupt: the barrier there is that of the mixed layer found, and not of the contact's own crystal and face, and the interface energy includes the heat of that reaction, as far as this thin cell and short search let it go", "the search could add or remove atoms at the chemical potentials given, as if from a reservoir, and the interface energy includes what that gained; had the two crystals been their only source, with pure elements left over, the same cells would give −0.40 J/m², or less if those elements reacted in turn"]}, "run_times": ["structure search with the learned potential PET-MAD, 6 runs (128 to 169 atoms): 379 to 1,383 s each on 16 vCPUs (AMD EPYC, Intel Xeon).", "r²SCAN relaxation in our DFT code, 2 runs (142 to 169 atoms): 60 to 78 s each on 16 vCPUs (AMD EPYC).", "r²SCAN single point in our DFT code (142 atoms): 320 s on 16 vCPUs (AMD EPYC).", "r²SCAN single point in our DFT code (169 atoms): 184 s on 16 vCPUs (AMD EPYC)."]}